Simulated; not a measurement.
{"formula": "Fe3RhPd4", "space_group": "Pmma", "property": "relaxed structure and formation energy", "method": {"name": "r²SCAN", "program": "dft", "known_error": "On magnetic metals in our tests, it missed measured formation enthalpies by 0.08 eV per atom and volumes by 2% on average. Its competing phases and elements may have used any of our builds. Put on one zero, their energies agreed within 0.13 meV per atom in nine of ten, but about one magnetic run in fifty ended in another state."}, "notes": ["A learned potential took the relaxation's first steps, and DFT finished it. No distortion of lower symmetry was looked for, except any that an order of spins or orbitals brings, so the crystal may be unstable against one.", "The hull is built from a list of measured and predicted phases of these elements, in the same method. Most of those were relaxed by a learned potential and then loosely by DFT, which in a few left the potential's cell as it was.", "In our tests the cohesive energies of 22 transition metals missed by 0.4 eV per atom on average, and a compound carries its elements' errors in proportion.", "The states at the Fermi level are averaged over about 0.1 eV.", "A label such as Fe1 counts that element's sites, in the structure's order.", "The formation energy is relative to ferromagnetic bcc Fe, fcc Rh and fcc Pd (ferromagnetic in r²SCAN, unlike the real metal; the moments lower that metal by about 10 meV per Pd atom).", "Our list of phases has no other structure of this formula, so none was compared.", "r²SCAN puts the magnetic metals Cr, Fe and Co too low in energy beside many of their compounds, so one that has been made can seem unstable, most of all where that element is among its competing phases. In our tests, the formation energies of CoSb, Co₂P, Zr₂Co, HfCo₂, FeGe, FeSi and Cr₃Si lay about 0.1 to 0.2 eV per atom above measured ones, but those of Pt's alloys with Cr or Fe (CrPt₃, FePt, FePt₃ and Fe₃Pt) lay about as far below.", "The calculation leaves out spin–orbit coupling, which is strong on Rh, and can change or remove the moments, and with them the order and any gap.", "r²SCAN can give a metal moments that are too large, or that the real one lacks, and can choose the wrong order."], "structure": {"cell": {"a": 8.806, "b": 5.384, "c": 4.696}, "sites": [["Fe", "2a", 0, 0, 0], ["Fe", "2e", 0.25, 0, 0.328], ["Fe", "2f", 0.25, 0.5, 0.3192], ["Rh", "2b", 0, 0.5, 0], ["Pd", "4h", 0, 0.2481, 0.5], ["Pd", "4k", 0.25, 0.2495, 0.8353]], "relaxed_in": "r²SCAN", "before_relaxation": {"source": "a calculated one from the Alexandria database", "space_group": "Pmma", "cell": {"a": 8.841, "b": 5.44, "c": 4.725}, "sites": [["Fe", "2a", 0, 0, 0], ["Fe", "2e", 0.25, 0, 0.3281], ["Fe", "2f", 0.25, 0.5, 0.3224], ["Rh", "2b", 0, 0.5, 0], ["Pd", "4h", 0, 0.2474, 0.5], ["Pd", "4k", 0.25, 0.2489, 0.837]]}}, "values": {"formation_energy_eV_per_atom": -0.096, "energy_above_hull_meV_per_atom": 84, "cohesive_energy_eV_per_atom": 4.58, "band_gap_eV": 0.0, "states_at_fermi_level_per_eV_per_atom": 0.56, "unenhanced_sommerfeld_coefficient_mJ_per_K2_per_mol_of_atoms": 1.31, "density_g_per_cm3": 10.38, "volume_Å3_per_atom": 13.92, "magnetic_order": "ferromagnetic", "kind_of_order_is_decided_in_this_method": true, "net_moment_μB_per_formula_unit": 11.77, "dimensions_of_bonding": 3, "is_polar": false, "nearest_neighbours_Å": {"Fe–Pd": 2.64, "Fe–Rh": 2.66, "Pd–Pd": 2.67, "Fe–Fe": 2.69}, "neighbours": {"Fe1": "2 Fe at 2.69 Å, 2 Rh at 2.69 Å and 8 Pd (4 at 2.69 and 4 at 2.70 Å) [cuboctahedron]", "Fe2": "8 Pd (2 at 2.68, 4 at 2.70 and 2 at 2.74 Å) and 4 Fe at 2.69 Å [anticuboctahedron]", "Fe3": "8 Pd (2 at 2.64, 4 at 2.72 and 2 at 2.77 Å), 2 Rh at 2.66 Å and 2 Fe at 2.69 Å [anticuboctahedron]", "Rh": "4 Fe (2 at 2.66 and 2 at 2.69 Å) and 8 Pd (4 at 2.70 and 4 at 2.71 Å) [cuboctahedron]", "Pd1": "4 Pd (1 at 2.67 and 3 at 2.71 Å), 6 Fe (4 at 2.70 and 2 at 2.72 Å) and 2 Rh at 2.71 Å [cuboctahedron]", "Pd2": "6 Fe at 2.64 to 2.77 Å, 4 Pd (1 at 2.69, 1 at 2.70 and 2 at 2.71 Å) and 2 Rh at 2.70 Å [anticuboctahedron]"}, "lowest_mixture_of_other_formulas": [{"formula": "FePd2", "space_group": "I4/mmm", "share_of_atoms": 0.75, "formation_energy_eV_per_atom": -0.161, "structure_is_from": "Alexandria"}, {"formula": "FeRh", "space_group": "Pm-3m", "share_of_atoms": 0.25, "formation_energy_eV_per_atom": -0.235, "structure_is_from": "the Materials Project"}], "energy_above_that_mixture_meV_per_atom": 84}, "run_times": {"relaxation_and_ground_state": ["The learned potential PET-OMat, first guess at the structure, which DFT may not use (16 atoms): 9 s on 4 vCPUs (Intel Xeon).", "r²SCAN single point, 2 runs (16 atoms): 27 s (48 k-points, spin-polarised) and 27 s (216 k-points, light settings) on 4 vCPUs (Intel Xeon).", "r²SCAN single point, 27 runs (spin-polarised): from 13 s (16 atoms, 216 k-points, light settings) to 98 s (32 atoms, 108 k-points, light settings) on 16 vCPUs, summing to 22 min.", "r²SCAN relaxation, 3 runs (spin-polarised): from 22 s (16 atoms, 180 k-points, 5 steps) to 1.7 min (32 atoms, 90 k-points, 6 steps) on 16 vCPUs (Intel Xeon), summing to 3.1 min.", "r²SCAN single point with band energies (16 atoms, 392 k-points, bands at 195 k-points, spin-polarised): 60 s on 16 vCPUs (Intel Xeon).", "Together these used 6.9 vCPU-hours."]}}